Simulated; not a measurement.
{"formula": "Ba2Pt6SnSb", "space_group": "C2/m", "property": "Mössbauer parameters", "of": {"nucleus": "121Sb"}, "method": {"name": "r²SCAN", "program": "dft", "known_error": "In our tests its isomer shifts missed 16 measured ones by 0.5 mm/s on average, and its quadrupole couplings missed 83 measured ones of various elements, three of them Sb's, by 10% in the median."}, "notes": ["The parameters are for atoms at rest. Velocities are for the γ ray of 37.13 keV. The coupling is eQVzz, for the ground level's tabulated quadrupole moment Q of −543 mb (Stone, IAEA, INDC(NDS)-0833, 2021).", "The isomer shift is against InSb, from the density at the nucleus by a straight line that is fitted to the measured shifts of 16 sites. In our tests that line put InSb itself at +0.47 mm/s, and not at zero. How well it ranks similar crystals hasn't been tested.", "Spin–orbit coupling is left out, which can move the gradients at and beside Pt, Sn and Sb. In our tests it moved some heavy elements' by next to nothing, and Bi's in Bi₂Se₃ by over half."], "values": {"sites": {"Sb": {"isomer_shift_mm_per_s": 2.57, "quadrupole_coupling_mm_per_s": -2.61, "Vzz_1e21_V_per_m2": 5.94, "asymmetry": 0.42, "Vzz_axis": "at 72° to its shortest bond (to Pt)"}}}, "structure": {"cell": {"a": 13.009, "b": 5.677, "c": 8.837, "beta": 132.48}, "sites": [["Ba", "4i", 0.251, 0, 0.8043], ["Pt", "4i", 0.2489, 0, 0.3829], ["Pt", "8j", 0.0333, 0.2469, 0.2859], ["Sn", "2a", 0, 0, 0], ["Sb", "2d", 0, 0.5, 0.5]], "relaxed_in": "r²SCAN", "starting_structure": "a calculated one from the Alexandria database"}, "ground_state": {"method": "r²SCAN", "program": "dft", "energy_above_hull_meV_per_atom": 38, "magnetic_order": "none"}, "notes_on_the_results": {"notes": ["By Löwdin's projections, Sb's valence shell holds 1.50 s and 3.43 p electrons, of which the p orbital along the axis of Vzz holds 1.13 electrons, and the two across it 1.15 each on average. These counts move charge from anions to cations, so they compare only between sites with like neighbours, and to about 0.03 electron. In our tests an imbalance of under 0.2 electron followed the gradient poorly. In a few test crystals an s electron was worth about −19 mm/s of shift, and a p electron +1."]}, "run_times": {"this_property": ["r²SCAN single point with electric field gradients, 2 runs (10 atoms): 25 s (768 k-points) and 53 s (1,792 k-points) on 16 vCPUs (AMD EPYC).", "r²SCAN single point (10 atoms, 360 k-points): 20 s on 16 vCPUs (AMD EPYC).", "Together these used 26 vCPU-minutes."]}}